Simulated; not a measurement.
{"formula": "Ni2In2Ga", "space_group": "Immm", "property": "Bader charges", "method": {"name": "r²SCAN, with Bader's analysis of the density", "program": "our DFT code", "known_error": "In our tests on over 100 crystals, our DFT code's and VASP's mean charges of an element differed by 0.01 e in the median, and by about 0.3 e at most, in perchlorates, where our DFT code's match a calculation with all the electrons."}, "notes": ["A Bader charge is not an oxidation state: in a salt it's usually smaller, and in an alloy it also counts how the atoms share the space.", "Our own script averages the atoms' charges, and gives any maximum of the density on a bond between two like atoms of a non-metal or metalloid to those atoms.", "Electrons between the atoms, as in an electride, count as an atom's unless the density has a maximum there."], "structure": {"cell": {"a": 3.892, "b": 5.166, "c": 7.935}, "sites": [["Ni", "4g", 0, 0.2578, 0], ["In", "4i", 0, 0, 0.3034], ["Ga", "2b", 0, 0.5, 0.5]], "relaxed_in": "r²SCAN", "starting_structure": "a calculated one from the Alexandria database"}, "values": {"mean_charges_e": {"Ni": -0.51, "In": 0.43, "Ga": 0.15}, "mean_basin_volumes_Å3": {"Ni": 14.2, "In": 18.5, "Ga": 14.5}}, "ground_state": {"method": "r²SCAN", "program": "our DFT code", "energy_above_hull_meV_per_atom": 69, "magnetic_order": "none"}, "run_times": {"this_property": ["Our DFT code, r²SCAN single point with Bader charges (5 atoms, 1,200 k-points): 20 s on 4 vCPUs (AMD EPYC)."]}}